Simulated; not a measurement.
{"formula": "Ca2PtAlO6", "space_group": "P2_1/c", "property": "band gap", "method": {"name": "HSE06, without phonons or spin–orbit coupling, but for the values that name the coupling", "program": "dft", "known_error": "In our tests HSE06 closed several narrow gaps, of up to 0.3 eV, and an optical one of 0.75 eV. A zero can also be false where the real crystal has a lower symmetry."}, "notes": ["The calculation keeps the crystal's symmetry, so it could miss a gap that needs orbitals or charges to order, or atoms to pair."], "values": {"band_gap_eV": 0.0, "band_gap_with_spin_orbit_eV": 0.0}, "structure": {"cell": {"a": 5.312, "b": 5.4, "c": 9.214, "beta": 125.18}, "sites": [["Ca", "4e", 0.2396, 0.0474, 0.75], ["Pt", "2a", 0, 0, 0], ["Al", "2d", 0.5, 0, 0.5], ["O", "4e", 0.1688, 0.201, 0.4588], ["O", "4e", 0.2574, 0.7126, 0.4569], ["O", "4e", 0.3373, 0.0188, 0.2561]], "relaxed_in": "r²SCAN", "starting_structure": "a calculated one from the Alexandria database"}, "ground_state": {"method": "r²SCAN", "program": "dft", "energy_above_hull_meV_per_atom": 42, "band_gap_eV": 0.0, "band_gap_with_spin_orbit_eV": 0.0, "magnetic_order": "none"}, "notes_on_the_results": {"notes": ["When HSE06 is made self-consistent with spin–orbit coupling, there is still no gap."]}, "run_times": {"this_property": ["HSE06 single point with band energies (20 atoms, 64 k-points, bands at 8 k-points): 4.5 min on 16 vCPUs (AMD EPYC).", "HSE06 single point (20 atoms, 64 k-points): 85 s on 16 vCPUs (AMD EPYC).", "r²SCAN+SOC single point with band energies (20 atoms, 120 k-points, with a search for the band edges over many further k-points): 32 s on 16 vCPUs (AMD EPYC).", "HSE06+SOC single point (20 atoms, 64 k-points): 3.4 min on 16 vCPUs (AMD EPYC).", "Together these used 2.6 vCPU-hours."]}}